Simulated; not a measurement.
{"formula": "TlMnSnCl5", "space_group": "C2/c", "property": "effective masses", "method": {"name": "r²SCAN+U+rVV10 without spin–orbit coupling or phonons, as the bare bands' conductivity masses, averaged over each edge's carriers at 300 K", "program": "The DFT code and BoltzTraP2 26.3.1", "known_error": "We have no test on magnets, whose masses depend strongly on the functional and the U."}, "notes": ["A carrier's mass is the harmonic mean over directions.", "The distance to the next band is the least at one k-point, among the states within 0.1 eV of the edge.", "Spin–orbit coupling on its heavy atoms can change the masses markedly.", "The moments are held in their order, which a real crystal may have lost at 300 K. Another order, even of nearly the same energy, can halve or double a heavy mass.", "These masses can depend strongly on the U, and with the same U two codes differed by a quarter in one of our tests. Real carriers in such a crystal may hop as small polarons, which are left out.", "Coordinates of k are in the reciprocal axes of the conventional cell.", "The remaining notes are on the crystal's structure and ground state.", "In our tests on five chlorides and bromides, the gap in r²SCAN with a U was up to 1.5 eV too narrow.", "With spin–orbit coupling a gap in r²SCAN+U+rVV10 is usually too narrow, so it needn't be nearer the real one than the gap without.", "r²SCAN+U+rVV10 can choose the wrong magnetic order, or give one to a crystal that really has none."], "values": {"electron_mass_mₑ": 1.2, "electron_masses_by_direction_mₑ": {"along b": 0.87, "at 4° from [101]": 1.1, "along [10−1]": 2.4}, "electron_density_of_states_mass_mₑ": 2.0, "effective_density_of_conduction_states_at_300_K_per_cm3": 7.1e+19, "conduction_bottom_at": "zone-boundary point k = (0.5, 0.5, −0.5)", "distance_to_the_next_conduction_band_of_its_spin_eV": 0.1, "hole_mass_mₑ": 2.1, "hole_masses_by_direction_mₑ": {"at 5° from c": 0.84, "along b": 5.1, "at 5° from the normal to the bc plane": 14}, "hole_density_of_states_mass_mₑ": 3.3, "effective_density_of_valence_states_at_300_K_per_cm3": 1.5e+20, "valence_top_at": "zone-boundary point k = (0, 1, 0)", "distance_to_the_next_valence_band_of_its_spin_eV": 0.32}, "structure": {"cell": {"a": 8.865, "b": 12.291, "c": 9.603, "beta": 112.49}, "sites": [["Tl", "4e", 0, 0.3531, 0.25], ["Mn", "4e", 0, 0.6813, 0.25], ["Sn", "4a", 0, 0, 0], ["Cl", "4e", 0, 0.1052, 0.25], ["Cl", "8f", 0.1281, 0.209, 0.6248], ["Cl", "8f", 0.1744, 0.4279, 0.9532]], "relaxed_in": "r²SCAN+U+rVV10 (U = 1.7 eV on Mn)", "starting_structure": "a calculated one from the Alexandria database"}, "ground_state": {"method": "r²SCAN+U+rVV10", "program": "dft", "energy_above_hull_meV_per_atom": 92, "magnetic_order": "antiferromagnetic"}, "run_times": {"this_property": ["r²SCAN+U+rVV10 single point with band energies, 5 runs (16 atoms, 84 k-points, spin-polarised): from 52 s (bands at 39 k-points) to 4.2 min (bands at 320 k-points) on 16 vCPUs (Intel Xeon), summing to 15 min.", "BoltzTraP2, band interpolation and Boltzmann transport (16 atoms, 10 bands, 534 irreducible k-points): 9 s on 4 vCPUs (AMD EPYC).", "Together these used 4.1 vCPU-hours."]}}